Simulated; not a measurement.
{"formula": "Ag8GeS6", "space_group": "Pna2_1", "property": "relaxed structure and ground state", "method": {"name": "r²SCAN", "program": "VASP 6.6.1", "in_general": "The crystal is relaxed with density functional theory in VASP, a plane-wave PAW code, using r²SCAN, a meta-GGA functional, with spin. DFT starts from a learned potential's guess (PET-MAD or PET-OMat) where that lies near the starting structure, and from the starting structure too where the guess goes far. A few collinear magnetic orders are tried wherever a moment survives, and the relaxation keeps the starting symmetry unless such an order lowers it. All this is at 0 K, for perfectly ordered crystals, without zero-point energy, spin–orbit coupling, a Hubbard U or long-range dispersion forces. VASP gives the energies, forces and stresses, and our own optimiser moves the atoms and the cell, with the stress corrected for the finite cutoff."}, "values": {"volume_Å3_per_atom": 20.14, "density_g_per_cm3": 6.2, "formation_energy_eV_per_atom": -0.225, "cohesive_energy_eV_per_atom": 3.18, "band_gap_eV": 0.94, "least_direct_gap_eV": 0.94, "magnetic_order": "none"}, "structure": {"cell": {"a": 15.201, "b": 7.482, "c": 10.625}, "sites": [["Ag", "4a", 0.013, 0.0171, 0], ["Ag", "4a", 0.0591, 0.2329, 0.2237], ["Ag", "4a", 0.0685, 0.5722, 0.9043], ["Ag", "4a", 0.0912, 0.6063, 0.5822], ["Ag", "4a", 0.1323, 0.2682, 0.7582], ["Ag", "4a", 0.2232, 0.0052, 0.9701], ["Ag", "4a", 0.2313, 0.8751, 0.5757], ["Ag", "4a", 0.2407, 0.6365, 0.7957], ["Ge", "4a", 0.1234, 0.7316, 0.2372], ["S", "4a", 0.0041, 0.7269, 0.1165], ["S", "4a", 0.114, 0.8259, 0.7544], ["S", "4a", 0.1199, 0.2702, -0.0058], ["S", "4a", 0.1216, 0.4938, 0.3633], ["S", "4a", 0.128, 0.9727, 0.3614], ["S", "4a", 0.2404, 0.7283, 0.1127]], "relaxed_in": "r²SCAN", "starting_structure": "a measured one from the Crystallography Open Database", "before_relaxation": {"space_group": "Pna2_1", "cell": {"a": 15.149, "b": 7.476, "c": 10.589}, "sites": [["Ag", "4a", 0.0169, 0.0104, 0], ["Ag", "4a", 0.0622, 0.2257, 0.2348], ["Ag", "4a", 0.0677, 0.5617, 0.9165], ["Ag", "4a", 0.0813, 0.5908, 0.5939], ["Ag", "4a", 0.127, 0.2231, 0.7741], ["Ag", "4a", 0.2237, 0, 0.9797], ["Ag", "4a", 0.2273, 0.8842, 0.5822], ["Ag", "4a", 0.2412, 0.6277, 0.8034], ["Ge", "4a", 0.1243, 0.7285, 0.2495], ["S", "4a", 0.0046, 0.73, 0.1295], ["S", "4a", 0.1136, 0.8131, 0.763], ["S", "4a", 0.1224, 0.2668, 0.009], ["S", "4a", 0.1225, 0.49, 0.3725], ["S", "4a", 0.1274, 0.9684, 0.3741], ["S", "4a", 0.2418, 0.7335, 0.1275]]}}, "measured": ["Measured at an unlisted temperature: a = 15.149 Å, b = 7.476 Å and c = 10.589 Å (Eulenberger, Monatshefte für Chemie - Chemical Monthly, 1977; COD 9009692). The relaxed volume is 0.8% larger. In the measured cell, the relaxed fractional coordinates put the farthest atom 0.35 Å from its measured place. One Ag atom's 3 nearest Ag in the measured crystal lie at a mean of 3.10 Å, and in the relaxed one the same atoms lie at a mean of 2.98 Å. Either the calculation or the measurement may be at fault, since published coordinates are often much less sure than the cell."], "notes_on_the_results": {"notes": ["Relaxed Ag₈GeS₆: space group Pna2_1, 60 atoms in the primitive cell, 20.14 Å³ per atom, 6.20 g/cm³", "Neighbours: Ag1 has 4 S (2 at 2.50, 1 at 2.60 and 1 at 3.35 Å) and 3 Ag (1 at 2.96, 1 at 3.21 and 1 at 3.35 Å) [AgS₄, with angles of 87 to 135°; 1 more S at 3.52 Å]. Ag2 has 4 S at 2.62 to 2.69 Å and 4 Ag at 2.96 to 3.22 Å [AgS₄ tetrahedron, angles 95 to 118°]. Ag3 and Ag7 have 4 S at 2.55 to 2.96 Å and 3 Ag at 2.90 to 3.09 Å [AgS₄, with angles of 81 to 144°]. Ag4 has 3 S (1 at 2.48, 1 at 2.52 and 1 at 2.91 Å, the nearest two 151° apart) and 5 Ag at 2.93 to 3.22 Å [1 more S at 3.47 Å]. Ag5 has 4 S (3 at 2.49 to 2.56 and 1 at 3.32 Å) and 4 Ag at 2.92 to 3.29 Å. Ag6 has 4 S (3 at 2.54 to 2.62 and 1 at 3.13 Å) and 5 Ag at 3.07 to 3.33 Å. Ag8 has 2 S at 2.43 and 2.44 Å (172° apart) and 5 Ag at 2.90 to 3.23 Å. Ge has 4 S (2 at 2.22, 1 at 2.23 and 1 at 2.24 Å) [GeS₄ tetrahedron]. S1 and S5 have 1 Ge at 2.22 to 2.24 Å and 4 Ag at 2.44 to 2.91 Å. S2 has 8 Ag (5 at 2.43 to 2.69 and 3 at 3.13 to 3.35 Å). S3 has 6 Ag at 2.50 to 2.62 Å. S4 has 1 Ge at 2.23 Å and 4 Ag (3 at 2.52 to 2.63 and 1 at 2.96 Å). S6 has 1 Ge at 2.22 Å and 3 Ag (1 at 2.49, 1 at 2.58 and 1 at 2.71 Å). The shortest Ag–Ge distance is 3.71 Å.", "DFT ends in this structure both from the starting structure and from a learned potential's guess.", "Formation energy: −0.225 eV per atom, from fcc Ag (space group Fm-3m), Ge (space group Fd-3m) and orthorhombic S₈ (space group Fddd).", "Magnetism: no moments survive from a start with parallel spins.", "Band gap (r²SCAN): 0.94 eV, direct, at Γ."]}, "run_times": {"this_calculation": ["The learned potential PET-MAD, first guess at the structure, which DFT may not use (60 atoms): 21 s on 4 vCPUs (AMD EPYC).", "VASP, r²SCAN single point, 5 runs (60 atoms): from 35 min (4 k-points, spin-polarised, light settings) to 84 min (32 k-points) on 16 vCPUs, summing to 4.6 h.", "The learned potential PET-OMat, finite-difference Hessian to precondition DFT's relaxation, 2 runs (60 atoms): 24 s each on 4 vCPUs (AMD EPYC).", "VASP, r²SCAN relaxation (60 atoms, 12 k-points, 4 steps): 87 min on 32 vCPUs (Intel Xeon).", "VASP, r²SCAN relaxation (60 atoms, 4 k-points, 6 steps): 1.8 h on 16 vCPUs (AMD EPYC).", "VASP, r²SCAN single point with band energies (60 atoms, 16 k-points, bands at 62 k-points): 5.0 h on 16 vCPUs (Intel Xeon).", "Together these used 228 vCPU-hours."]}}